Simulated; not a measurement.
{"series": "ZrO2 with n Si on cation sites and 2 uncompensated anion vacancies, in a cell of 32 formula units, stress-free", "what_changes": "the number n", "about": "These values are gathered from the members' own records, and the series may have further members that aren't given here. A pair of members is compared in the methods that have both. The methods disagree on it if two put it in opposite orders, each by more than any stated margin, and it's otherwise too close to tell if one is within that margin. Signs are counted likewise. A percentage is null where the mean size is within the margin. Agreement between methods doesn't show that they're right.", "quantities": [{"quantity": "the monoclinic (P2₁/c) phase's energy over the polar phase's, in meV per formula unit", "methods_and_checks": ["DFT, from structures that the learned potential PET-MAD proposed. Each semilocal functional has its own relaxations, and any other method is a single point on those of r²SCAN+rVV10. The nearest checks against measurements follow, for r²SCAN+rVV10. The tetragonal phase's energy over the monoclinic's at 0 K, against the heats of that change in hot HfO2 and ZrO2: 28% too high on 2 values (mark 30%); the change is 98% off. This missed our marks. Whether the dopants with which one lab found a high remanent polarisation (Y, La, Sr, Ba, Nd, Sm and Er) favour polar over monoclinic HfO2, at 6.25%, more than those with a low one (Al, Ga, In, Mg, Co and Ni): 42 of 42 pairs go the right way. This met our marks. The order within either group wasn't tested. Which way HfO2's phases move with more Y, Sr, Ba, Mg or Ce, against experiment: 5 of 6 go the right way. This met our marks. The wrong one is Mg's."], "members": [{"member": "n = 0 (Zr32O62)", "r²SCAN+rVV10": -26.6, "r²SCAN": -42.7, "PBEsol": -43.2, "LDA": -31.1, "HSE06": -53.9}, {"member": "n = 1 (Zr31SiO62)", "r²SCAN+rVV10": -29.6, "r²SCAN": -47.6, "PBEsol": -46.3, "LDA": -31.5, "HSE06": -59.6}, {"member": "n = 2 (Zr30Si2O62)", "r²SCAN+rVV10": -17.6, "r²SCAN": -36.1, "PBEsol": -34.1, "LDA": -18.0, "HSE06": -50.8}], "agreement": {"margin": 2.0, "all methods": {"on_each_member's_sign": {"agree": 3, "disagree": 0}, "on_each_pair's_order": {"agree": 2, "disagree": 0, "too_close_to_tell": 1}}, "r²SCAN against r²SCAN+rVV10": {"on_each_member's_sign": {"agree": 3, "disagree": 0}, "on_each_pair's_order": {"agree": 3, "disagree": 0}, "mean_difference": -17.5, "mean_absolute_difference_as_percent_of_the_mean_size": 71.3, "mean_absolute_difference_in_changes_between_members_as_percent_of_their_mean_size": 20.0}, "PBEsol against r²SCAN+rVV10": {"on_each_member's_sign": {"agree": 3, "disagree": 0}, "on_each_pair's_order": {"agree": 3, "disagree": 0}, "mean_difference": -16.6, "mean_absolute_difference_as_percent_of_the_mean_size": 67.5, "mean_absolute_difference_in_changes_between_members_as_percent_of_their_mean_size": 1.7}, "LDA against r²SCAN+rVV10": {"on_each_member's_sign": {"agree": 3, "disagree": 0}, "on_each_pair's_order": {"agree": 2, "disagree": 0, "too_close_to_tell": 1}, "mean_difference": -2.27, "mean_absolute_difference_as_percent_of_the_mean_size": 9.2, "mean_absolute_difference_in_changes_between_members_as_percent_of_their_mean_size": 34.2}, "HSE06 against r²SCAN+rVV10": {"on_each_member's_sign": {"agree": 3, "disagree": 0}, "on_each_pair's_order": {"agree": 3, "disagree": 0}, "mean_difference": -30.2, "mean_absolute_difference_as_percent_of_the_mean_size": 122.6, "mean_absolute_difference_in_changes_between_members_as_percent_of_their_mean_size": 49.2}}}, {"quantity": "the tetragonal (P4₂/nmc) phase's energy over the polar phase's, in meV per formula unit", "methods_and_checks": ["DFT, from structures that the learned potential PET-MAD proposed. Each semilocal functional has its own relaxations, and any other method is a single point on those of r²SCAN+rVV10. The nearest checks against measurements follow, for r²SCAN+rVV10. The tetragonal phase's energy over the monoclinic's at 0 K, against the heats of that change in hot HfO2 and ZrO2: 28% too high on 2 values (mark 30%); the change is 98% off. This missed our marks. Whether the dopants with which one lab found a high remanent polarisation (Y, La, Sr, Ba, Nd, Sm and Er) favour polar over monoclinic HfO2, at 6.25%, more than those with a low one (Al, Ga, In, Mg, Co and Ni): 42 of 42 pairs go the right way. This met our marks. The order within either group wasn't tested. Which way HfO2's phases move with more Y, Sr, Ba, Mg or Ce, against experiment: 5 of 6 go the right way. This met our marks. The wrong one is Mg's."], "members": [{"member": "n = 0 (Zr32O62)", "r²SCAN+rVV10": 18.7, "r²SCAN": 22.5, "PBEsol": 20.1, "LDA": 3.5, "HSE06": 23.3}, {"member": "n = 1 (Zr31SiO62)", "r²SCAN+rVV10": -12.0, "r²SCAN": -8.3, "PBEsol": -5.9, "LDA": -22.2, "HSE06": -7.6}, {"member": "n = 2 (Zr30Si2O62)", "r²SCAN+rVV10": -27.0, "r²SCAN": -22.1, "PBEsol": -17.3, "LDA": -34.0, "HSE06": -20.1}], "agreement": {"margin": 2.0, "all methods": {"on_each_member's_sign": {"agree": 3, "disagree": 0}, "on_each_pair's_order": {"agree": 3, "disagree": 0}}, "r²SCAN against r²SCAN+rVV10": {"on_each_member's_sign": {"agree": 3, "disagree": 0}, "on_each_pair's_order": {"agree": 3, "disagree": 0}, "mean_difference": 4.13, "mean_absolute_difference_as_percent_of_the_mean_size": 21.5, "mean_absolute_difference_in_changes_between_members_as_percent_of_their_mean_size": 2.6}, "PBEsol against r²SCAN+rVV10": {"on_each_member's_sign": {"agree": 3, "disagree": 0}, "on_each_pair's_order": {"agree": 3, "disagree": 0}, "mean_difference": 5.73, "mean_absolute_difference_as_percent_of_the_mean_size": 29.8, "mean_absolute_difference_in_changes_between_members_as_percent_of_their_mean_size": 18.2}, "LDA against r²SCAN+rVV10": {"on_each_member's_sign": {"agree": 3, "disagree": 0}, "on_each_pair's_order": {"agree": 3, "disagree": 0}, "mean_difference": -10.8, "mean_absolute_difference_as_percent_of_the_mean_size": 56.2, "mean_absolute_difference_in_changes_between_members_as_percent_of_their_mean_size": 17.9}, "HSE06 against r²SCAN+rVV10": {"on_each_member's_sign": {"agree": 3, "disagree": 0}, "on_each_pair's_order": {"agree": 3, "disagree": 0}, "mean_difference": 5.3, "mean_absolute_difference_as_percent_of_the_mean_size": 27.6, "mean_absolute_difference_in_changes_between_members_as_percent_of_their_mean_size": 5.5}}}, {"quantity": "the polar phase's gap, in eV", "methods_and_checks": ["DFT, from structures that the learned potential PET-MAD proposed. Each semilocal functional has its own relaxations, and any other method is a single point on those of r²SCAN+rVV10. The gap counts a defect's level. The nearest checks against measurements follow. The HSE06 gap, against a film of Hf0.5Zr0.5O2: 6% too high on 1 value (mark 10%). This met our marks."], "members": [{"member": "n = 0 (Zr32O62)", "r²SCAN+rVV10": 1.6, "r²SCAN": 1.58, "PBEsol": 1.28, "LDA": 1.26, "HSE06": 2.22}, {"member": "n = 1 (Zr31SiO62)", "r²SCAN+rVV10": 1.25, "r²SCAN": 1.26, "PBEsol": 0.92, "LDA": 0.87, "HSE06": 1.86}, {"member": "n = 2 (Zr30Si2O62)", "r²SCAN+rVV10": 1.39, "r²SCAN": 1.42, "PBEsol": 1.06, "LDA": 0.99, "HSE06": 2.03}], "agreement": {"margin": 0.03, "all methods": {"on_each_member's_sign": {"agree": 3, "disagree": 0}, "on_each_pair's_order": {"agree": 3, "disagree": 0}}, "r²SCAN against r²SCAN+rVV10": {"on_each_member's_sign": {"agree": 3, "disagree": 0}, "on_each_pair's_order": {"agree": 3, "disagree": 0}, "mean_difference": 0.00667, "mean_absolute_difference_as_percent_of_the_mean_size": 1.4, "mean_absolute_difference_in_changes_between_members_as_percent_of_their_mean_size": 14.3}, "PBEsol against r²SCAN+rVV10": {"on_each_member's_sign": {"agree": 3, "disagree": 0}, "on_each_pair's_order": {"agree": 3, "disagree": 0}, "mean_difference": -0.327, "mean_absolute_difference_as_percent_of_the_mean_size": 23.1, "mean_absolute_difference_in_changes_between_members_as_percent_of_their_mean_size": 2.9}, "LDA against r²SCAN+rVV10": {"on_each_member's_sign": {"agree": 3, "disagree": 0}, "on_each_pair's_order": {"agree": 3, "disagree": 0}, "mean_difference": -0.373, "mean_absolute_difference_as_percent_of_the_mean_size": 26.4, "mean_absolute_difference_in_changes_between_members_as_percent_of_their_mean_size": 17.1}, "HSE06 against r²SCAN+rVV10": {"on_each_member's_sign": {"agree": 3, "disagree": 0}, "on_each_pair's_order": {"agree": 3, "disagree": 0}, "mean_difference": 0.623, "mean_absolute_difference_as_percent_of_the_mean_size": 44.1, "mean_absolute_difference_in_changes_between_members_as_percent_of_their_mean_size": 8.6}}}, {"quantity": "the barrier to uniform reversal by the tetragonal structure, in meV per formula unit", "methods_and_checks": ["DFT, from structures that the learned potential PET-MAD proposed. Each semilocal functional has its own relaxations, and any other method is a single point on those of r²SCAN+rVV10. A barrier is its top over the starting state, so it leaves out the larger climb from any lower structure on the way. Barriers have no measured values. The nearest checks against measurements follow, for r²SCAN+rVV10. The steepest slope of a uniform reversal's energy against its polarisation, on the route where it's least, against the coercive fields along c of (111) HfO2 films with Ce, Y or Zr: 7.7 times as large on 5 values (mark 50%). This missed our marks. Films switch by nuclei and moving walls."], "members": [{"member": "n = 0 (Zr32O62)", "r²SCAN+rVV10": 43.7, "r²SCAN": 42.0, "PBEsol": 44.3, "LDA": 42.2, "HSE06": 41.5}, {"member": "n = 1 (Zr31SiO62)", "r²SCAN+rVV10": 25.1, "r²SCAN": 21.2, "PBEsol": 30.5, "LDA": 33.2, "HSE06": 20.8}, {"member": "n = 2 (Zr30Si2O62)", "note": "No value, as the reversed state relaxed to a structure nearer to the tetragonal phase."}], "agreement": {"margin": 2.0, "all methods": {"on_each_member's_sign": {"agree": 2, "disagree": 0}, "on_each_pair's_order": {"agree": 1, "disagree": 0}}, "r²SCAN against r²SCAN+rVV10": {"on_each_member's_sign": {"agree": 2, "disagree": 0}, "on_each_pair's_order": {"agree": 1, "disagree": 0}, "mean_difference": -2.8, "mean_absolute_difference_as_percent_of_the_mean_size": 8.1, "mean_absolute_difference_in_changes_between_members_as_percent_of_their_mean_size": 11.8}, "PBEsol against r²SCAN+rVV10": {"on_each_member's_sign": {"agree": 2, "disagree": 0}, "on_each_pair's_order": {"agree": 1, "disagree": 0}, "mean_difference": 3.0, "mean_absolute_difference_as_percent_of_the_mean_size": 8.7, "mean_absolute_difference_in_changes_between_members_as_percent_of_their_mean_size": 25.8}, "LDA against r²SCAN+rVV10": {"on_each_member's_sign": {"agree": 2, "disagree": 0}, "on_each_pair's_order": {"agree": 1, "disagree": 0}, "mean_difference": 3.3, "mean_absolute_difference_as_percent_of_the_mean_size": 14.0, "mean_absolute_difference_in_changes_between_members_as_percent_of_their_mean_size": 51.6}, "HSE06 against r²SCAN+rVV10": {"on_each_member's_sign": {"agree": 2, "disagree": 0}, "on_each_pair's_order": {"agree": 1, "disagree": 0}, "mean_difference": -3.25, "mean_absolute_difference_as_percent_of_the_mean_size": 9.4, "mean_absolute_difference_in_changes_between_members_as_percent_of_their_mean_size": 11.3}}}, {"quantity": "the barrier to uniform reversal across the cation planes, in meV per formula unit", "methods_and_checks": ["DFT, from structures that the learned potential PET-MAD proposed. Each semilocal functional has its own relaxations, and any other method is a single point on those of r²SCAN+rVV10. A barrier is its top over the starting state, so it leaves out the larger climb from any lower structure on the way. Barriers have no measured values. The nearest checks against measurements follow, for r²SCAN+rVV10. The steepest slope of a uniform reversal's energy against its polarisation, on the route where it's least, against the coercive fields along c of (111) HfO2 films with Ce, Y or Zr: 7.7 times as large on 5 values (mark 50%). This missed our marks. Films switch by nuclei and moving walls."], "members": [{"member": "n = 0 (Zr32O62)", "r²SCAN+rVV10": 109.4, "r²SCAN": 125.4, "PBEsol": 112.8, "LDA": 102.5, "HSE06": 147.0}, {"member": "n = 1 (Zr31SiO62)", "r²SCAN+rVV10": 127.3, "r²SCAN": 141.8, "PBEsol": 128.1, "LDA": 119.3, "HSE06": 161.5}, {"member": "n = 2 (Zr30Si2O62)", "r²SCAN+rVV10": 177.8, "r²SCAN": 185.1, "PBEsol": 177.1, "LDA": 173.6, "HSE06": 201.7}], "agreement": {"margin": 2.0, "all methods": {"on_each_member's_sign": {"agree": 3, "disagree": 0}, "on_each_pair's_order": {"agree": 3, "disagree": 0}}, "r²SCAN against r²SCAN+rVV10": {"on_each_member's_sign": {"agree": 3, "disagree": 0}, "on_each_pair's_order": {"agree": 3, "disagree": 0}, "mean_difference": 12.6, "mean_absolute_difference_as_percent_of_the_mean_size": 9.1, "mean_absolute_difference_in_changes_between_members_as_percent_of_their_mean_size": 12.7}, "PBEsol against r²SCAN+rVV10": {"on_each_member's_sign": {"agree": 3, "disagree": 0}, "on_each_pair's_order": {"agree": 3, "disagree": 0}, "mean_difference": 1.17, "mean_absolute_difference_as_percent_of_the_mean_size": 1.2, "mean_absolute_difference_in_changes_between_members_as_percent_of_their_mean_size": 6.0}, "LDA against r²SCAN+rVV10": {"on_each_member's_sign": {"agree": 3, "disagree": 0}, "on_each_pair's_order": {"agree": 3, "disagree": 0}, "mean_difference": -6.37, "mean_absolute_difference_as_percent_of_the_mean_size": 4.6, "mean_absolute_difference_in_changes_between_members_as_percent_of_their_mean_size": 5.6}, "HSE06 against r²SCAN+rVV10": {"on_each_member's_sign": {"agree": 3, "disagree": 0}, "on_each_pair's_order": {"agree": 3, "disagree": 0}, "mean_difference": 31.9, "mean_absolute_difference_as_percent_of_the_mean_size": 23.1, "mean_absolute_difference_in_changes_between_members_as_percent_of_their_mean_size": 20.0}}}, {"quantity": "the polarisation that reverses by the tetragonal structure, in μC/cm²", "methods_and_checks": ["DFT, from structures that the learned potential PET-MAD proposed. Each semilocal functional has its own relaxations, and any other method is a single point on those of r²SCAN+rVV10. The nearest checks against measurements follow, for r²SCAN+rVV10. The polarisation by the tetragonal route, against spontaneous ones inferred from Y-doped HfO2 films: 12% off on 3 values (mark 20%). This met our marks. That polarisation, against √3 times the remanent one of (111) HfO2 films with Ce, Y or Zr: 2.1 times as large on 5 values (mark 20%); the changes are 46% off; 2 of 2 go the right way. This missed our marks. A remanent value counts only the part of a film that is polar and switches."], "members": [{"member": "n = 0 (Zr32O62)", "r²SCAN+rVV10": 55.6, "r²SCAN": 53.7, "PBEsol": 56.8, "LDA": 58.9}, {"member": "n = 1 (Zr31SiO62)", "r²SCAN+rVV10": 49.8, "r²SCAN": 47.8, "PBEsol": 51.1, "LDA": 53.2}, {"member": "n = 2 (Zr30Si2O62)", "note": "No value, as the reversed state relaxed to a structure nearer to the tetragonal phase."}], "agreement": {"margin": 0.3, "all methods": {"on_each_member's_sign": {"agree": 2, "disagree": 0}, "on_each_pair's_order": {"agree": 1, "disagree": 0}}, "r²SCAN against r²SCAN+rVV10": {"on_each_member's_sign": {"agree": 2, "disagree": 0}, "on_each_pair's_order": {"agree": 1, "disagree": 0}, "mean_difference": -1.95, "mean_absolute_difference_as_percent_of_the_mean_size": 3.7, "mean_absolute_difference_in_changes_between_members_as_percent_of_their_mean_size": 1.7}, "PBEsol against r²SCAN+rVV10": {"on_each_member's_sign": {"agree": 2, "disagree": 0}, "on_each_pair's_order": {"agree": 1, "disagree": 0}, "mean_difference": 1.25, "mean_absolute_difference_as_percent_of_the_mean_size": 2.4, "mean_absolute_difference_in_changes_between_members_as_percent_of_their_mean_size": 1.7}, "LDA against r²SCAN+rVV10": {"on_each_member's_sign": {"agree": 2, "disagree": 0}, "on_each_pair's_order": {"agree": 1, "disagree": 0}, "mean_difference": 3.35, "mean_absolute_difference_as_percent_of_the_mean_size": 6.4, "mean_absolute_difference_in_changes_between_members_as_percent_of_their_mean_size": 1.7}}}, {"quantity": "the polarisation that reverses across the cation planes, in μC/cm²", "methods_and_checks": ["DFT, from structures that the learned potential PET-MAD proposed. Each semilocal functional has its own relaxations, and any other method is a single point on those of r²SCAN+rVV10. The nearest checks against measurements follow, for r²SCAN+rVV10. The polarisation by the tetragonal route, against spontaneous ones inferred from Y-doped HfO2 films: 12% off on 3 values (mark 20%). This met our marks. That polarisation, against √3 times the remanent one of (111) HfO2 films with Ce, Y or Zr: 2.1 times as large on 5 values (mark 20%); the changes are 46% off; 2 of 2 go the right way. This missed our marks. A remanent value counts only the part of a film that is polar and switches."], "members": [{"member": "n = 0 (Zr32O62)", "r²SCAN+rVV10": 64.5, "r²SCAN": 65.9, "PBEsol": 64.1, "LDA": 63.6}, {"member": "n = 1 (Zr31SiO62)", "r²SCAN+rVV10": 70.6, "r²SCAN": 72.1, "PBEsol": 70.3, "LDA": 70.0}, {"member": "n = 2 (Zr30Si2O62)", "r²SCAN+rVV10": 75.5, "r²SCAN": 76.9, "PBEsol": 74.4, "LDA": 74.4}], "agreement": {"margin": 0.3, "all methods": {"on_each_member's_sign": {"agree": 3, "disagree": 0}, "on_each_pair's_order": {"agree": 3, "disagree": 0}}, "r²SCAN against r²SCAN+rVV10": {"on_each_member's_sign": {"agree": 3, "disagree": 0}, "on_each_pair's_order": {"agree": 3, "disagree": 0}, "mean_difference": 1.43, "mean_absolute_difference_as_percent_of_the_mean_size": 2.0, "mean_absolute_difference_in_changes_between_members_as_percent_of_their_mean_size": 0.9}, "PBEsol against r²SCAN+rVV10": {"on_each_member's_sign": {"agree": 3, "disagree": 0}, "on_each_pair's_order": {"agree": 3, "disagree": 0}, "mean_difference": -0.6, "mean_absolute_difference_as_percent_of_the_mean_size": 0.9, "mean_absolute_difference_in_changes_between_members_as_percent_of_their_mean_size": 7.3}, "LDA against r²SCAN+rVV10": {"on_each_member's_sign": {"agree": 3, "disagree": 0}, "on_each_pair's_order": {"agree": 3, "disagree": 0}, "mean_difference": -0.867, "mean_absolute_difference_as_percent_of_the_mean_size": 1.2, "mean_absolute_difference_in_changes_between_members_as_percent_of_their_mean_size": 4.5}}}]}